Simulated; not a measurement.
{"property": "migration barrier of a dopant or an impurity", "host": "MgO", "host_structure": "rock-salt", "guest": "Au", "defect": "interstitial Au", "charge": -1, "unpaired_electrons": 0, "choice_of_charge": "A rough first look in r²SCAN tried the charges +3, +1 and −1. This one was taken as the lowest of those over part of the gap. It needn't be the stable one at a given Fermi level.", "definition": "The highest point of the lowest path that was found on which the guest can travel without end in at least one direction, counted from the defect's lowest form (a form is a relaxed local minimum), at a fixed charge and spin. As for diffusion in equilibrium, the path needn't pass through that form, though a guest that starts there has to get out of it first. The guest may take a host atom's site while that atom stays beside it (within 3.3 Å for the lowest form, unless the path has a lower one, and about 4.7 Å on the way, or 0.3 Å more in the larger cell). It leaves out the energy to form the defect, and any trapping at others.", "method": "Plane-wave PAW DFT in our DFT code, on the host's r²SCAN lattice, with the supercell fixed and all atoms free. Forms were relaxed from many starts and joined by climbing-image elastic bands, in r²SCAN at 420 eV, in 128 sites with one mean-value k-point. The search then went on from its low forms and hops in 250 sites with the Γ point. In all it took 94 relaxations and 68 bands in r²SCAN. r²SCAN's barrier is from single points on the deciding structures, at 520 eV with one mean-value k-point. HSE06's adds to each of those the change from r²SCAN to HSE06 in the 128-site cell, where both relaxed the forms and the bands. HSE06 had no search of its own. The barrier has no spin polarisation. Single points at 420 eV, with the searches' k-points, then tested the lowest form and the highest saddle against r²SCAN's triplet and, if that lay under 2.5 eV above, against a start with opposite spins. Warnings about magnetism can come from those. A charged cell has a uniform background, and no correction, which would nearly cancel in a barrier. There is no zero-point, thermal, spin–orbit or added dispersion term.", "known_errors": "Against measured barriers of interstitials, r²SCAN missed 13 in covalent semiconductors, mostly silicon, by 0.11 eV on average (at worst 0.75 too low); 5 of H, Li and He in TiO₂, SnO₂ and In₂O₃ by 0.42 eV on average (at worst 1.15 too low); and 10 loosely measured ones, most in nitrides, by 0.43 eV on average (at worst 1.15 too low). HSE06 did about as well. None was of a halogen or in HfO₂, ZrO₂ or Al₂O₃, and a measured barrier can include trapping or be along a harder direction. The search can miss a lower form or path. A second one, with other random starts and twice the effort, moved 3 of 97 barriers by over 0.1 eV. VASP, on the same structures, came within 0.02 eV of 18 r²SCAN barriers of closed-shell defects in hosts with a gap, on average, and 0.11 at worst.", "migration_barrier_eV": {"r2SCAN": 0.95, "HSE06": 0.94}, "r2SCAN_barrier_is_for_travel": "in all three dimensions", "directions": {"about": "These are r²SCAN's as relaxed, and those by extent count from form A. Directions and planes are in the conventional cell, and stand for their equivalents, which together may span more dimensions than one path does. All but the lowest had a lighter search, and so are upper bounds.", "r2SCAN_barriers_by_extent_of_travel_eV": {"in all three dimensions": 0.96}, "if_it_never_rests_on_a_host_site": {"r2SCAN_barrier_eV": 1.31, "from_a_form_whose_r2SCAN_energy_is_eV": 0.38, "which_is": "Au between the sites. Nearest to the guest are 4 Mg at 2.28 Å and 4 O at 2.33 to 2.34 Å."}}, "path": {"about": "Structures and energies here are r²SCAN's as relaxed, before the final single points, and energies count from form A. A letter stands for all of a form's copies by symmetry, and a hop may be taken either way. Up to five of the lowest forms are listed, with those on the path. Other atoms than those named may lie well off their sites.", "forms": {"A": {"r2SCAN_energy_eV": 0.0, "is": "Au 0.5 Å from a site of O, with a displaced O atom 2.8 Å from it. Nearest to the guest are 6 Mg at 2.37 to 2.62 Å and at least 6 O at 2.72 to 2.96 Å."}, "B": {"r2SCAN_energy_eV": 0.29, "is": "Au on a site of O, with a displaced O atom 2.1 Å from it. Nearest to the guest are 1 O at 2.08 Å and 6 Mg at 2.27 to 2.52 Å."}, "C": {"r2SCAN_energy_eV": 0.38, "is": "Au between the sites. Nearest to the guest are 4 Mg at 2.28 Å and 4 O at 2.33 to 2.34 Å."}, "D": {"r2SCAN_energy_eV": 1.04, "is": "Au 0.8 Å from a site of Mg, with a displaced Mg atom 2.2 Å from it. Nearest to the guest are 1 Mg at 2.18 Å, 3 O at 2.24 Å and 3 Mg at 2.48 Å."}}, "hops": [{"hop": 1, "between": ["B", "A"], "largest_moves": "O by 2.1 Å and Au by 0.6 Å", "r2SCAN_energies_along_it_eV": [0.29, 0.29, 0.55, 0.69, 0.96, 0.6, 0.13, 0.0], "is_the_highest": true}, {"hop": 2, "between": ["B", "C"], "largest_moves": "Au by 1.7 Å and O by 1.4 Å", "r2SCAN_energies_along_it_eV": [0.29, 0.35, 0.65, 0.84, 0.64, 0.38]}, {"hop": 3, "between": ["A", "A"], "largest_moves": "O by 1.3 Å, O by 1.3 Å and Au by 0.5 Å", "r2SCAN_energies_along_it_eV": [0.0, 0.21, 0.43, 0.21, 0.0]}], "a_sequence_of_hops_that_repeats": [1, 2, 2, 1, 3], "at_the_highest_saddle": "Nearest to the guest are 1 O at 2.32 Å, 6 Mg at 2.36 to 2.45 Å and 1 O at 2.89 Å."}, "r2SCAN_as_relaxed_by_sites_in_the_supercell_eV": {"128": 0.95, "250": 0.96, "128, for the larger cell's form and saddle": 0.95}, "structures": {"about": "The cells are the host's r²SCAN ones. The atoms are those within 4.5 Å of the guest, in Å from it, as r²SCAN relaxed them. The saddle needn't lie beside the lowest form.", "space_group": "Fm-3m (225)", "conventional_cell_ang": [[4.204, 0.0, 0.0], [0.0, 4.204, 0.0], [0.0, 0.0, 4.204]], "supercell_ang": [[0.0, 10.511, 10.511], [10.511, 0.0, 10.511], [10.511, 10.511, 0.0]], "lowest_form": ["Au 0.00 0.00 0.00", "Mg 0.55 -2.24 0.54", "Mg 0.27 0.56 -2.29", "Mg -2.29 0.56 0.27", "Mg 0.19 0.47 2.45", "Mg 2.45 0.47 0.19", "Mg 0.18 2.61 0.18", "O -2.33 -1.35 0.39", "O 0.39 -1.36 -2.33", "O -0.70 -2.60 -0.69", "O -1.97 0.51 -1.97", "O 0.23 -1.70 2.41", "O 2.41 -1.70 0.23", "Mg -1.83 -1.60 -1.83", "O -1.97 0.52 2.38", "O 2.38 0.52 -1.97", "O 0.19 2.58 -1.96", "O -1.96 2.58 0.19", "O 2.32 0.46 2.32", "Mg -1.96 -1.61 2.28", "Mg 2.28 -1.61 -1.96", "O 2.30 2.57 0.19", "O 0.19 2.57 2.30", "Mg -1.93 2.55 -1.93", "Mg 2.38 -1.65 2.37", "Mg -1.93 2.57 2.31", "Mg 2.31 2.57 -1.93", "Mg 2.29 2.56 2.29", "Mg 0.15 -3.68 -1.98", "Mg -1.98 -3.68 0.15", "O 0.59 -4.11 0.59", "O 0.18 0.57 -4.21", "O -4.21 0.57 0.18", "O 0.19 0.46 4.44", "O 4.44 0.46 0.19", "Mg -4.17 -1.63 0.19", "Mg 0.19 -1.63 -4.17"], "highest_saddle": ["Au 0.00 0.00 0.00", "O -2.03 -0.97 -0.55", "Mg -0.23 -2.34 0.16", "Mg 0.13 0.22 -2.35", "Mg -2.30 0.50 0.44", "Mg 2.42 0.16 0.14", "Mg 0.22 0.17 2.43", "Mg 0.23 2.44 0.13", "O 0.17 -2.00 -2.08", "O 0.18 -1.97 2.32", "O 2.32 -1.98 0.12", "O -1.96 0.21 2.36", "O 2.29 0.16 -2.05", "O -1.95 2.38 0.16", "O -1.86 0.37 -2.44", "O 0.21 2.32 -2.03", "O 0.19 2.30 2.27", "O 2.32 0.16 2.28", "O 2.32 2.30 0.12", "Mg -1.90 -1.86 -2.18", "O -1.98 -2.75 0.76", "Mg 2.23 -1.94 -1.96", "Mg -1.90 2.28 -2.05", "Mg -1.92 -1.96 2.42", "Mg 2.24 -1.96 2.19", "Mg 2.28 2.25 -1.99", "Mg -1.91 2.34 2.31", "Mg 2.30 2.26 2.23", "Mg -3.68 -1.98 0.12", "O -4.17 0.30 0.21", "O 0.21 -4.22 0.08", "O 0.24 0.15 -4.26", "Mg -3.87 0.13 -1.96", "O 0.19 0.16 4.40", "O 4.41 0.15 0.11", "O 0.20 4.41 0.12"]}, "warnings_in_any_run_including_those_set_aside": {"cutoff_below_recommended": "The cutoff of 420 eV is below the recommended 500 eV.", "lost_moment": "An atom or the cell lost its initial magnetic moment.", "neb_end_point": "The first end point is at least 0.093 eV higher than another geometry on the same side of the energy maximum, so the barrier from this end point is underestimated."}, "run_times": ["a first look at one charge, with several r²SCAN relaxations side by side, in our DFT code (129 atoms): 320 s on 16 vCPUs (AMD EPYC).", "a stretch of the search, which is many r²SCAN relaxations and elastic bands, in our DFT code, 5 runs (129 to 251 atoms): 693 to 6,468 s each on 16 vCPUs (AMD EPYC).", "r²SCAN single point, in our DFT code, 2 runs (129 atoms): 29 to 32 s each on 16 vCPUs (AMD EPYC).", "r²SCAN single point, at the higher cutoff and on the finer mesh, in our DFT code, 5 runs (251 atoms): 55 to 73 s each on 16 vCPUs (AMD EPYC).", "relaxations in r²SCAN and then in HSE06, in our DFT code (129 atoms): 107 s on 16 vCPUs (AMD EPYC).", "elastic bands in r²SCAN and then in HSE06, with their ends' relaxations, in our DFT code, 4 runs (129 atoms): 446 to 795 s each on 16 vCPUs (AMD EPYC).", "HSE06 single point, in our DFT code (129 atoms): 81 s on 16 vCPUs (AMD EPYC).", "r²SCAN single points that test a closed shell against spin-polarised states, in our DFT code, 3 runs (129 to 251 atoms): 74 to 182 s each on 16 vCPUs (AMD EPYC)."]}